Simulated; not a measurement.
{"formula": "Ba2MgAs2", "space_group": "Cmc2_1", "property": "point defect", "of": {"defect": "interstitial Ba"}, "method": {"name": "HSE06 supercell at one k-point, with the atoms held where r²SCAN+rVV10 left them after a search in PBEsol, and corrected for its size", "program": "VASP 6.6.1, with our DFT code for the band gap and the permittivities, and pydefect 0.10.1 for the correction"}, "notes": ["Charges from +2 to 0 were calculated, in a supercell of 50 atoms whose images lie 12.1 Å apart. There, at one mean-value k-point, away from Γ, VASP relaxed six defect structures with PBEsol, and then, with r²SCAN+rVV10, the best at each charge that the defect held. A relaxation stops, often at its first step in the second functional, once it is predicted to gain under 4 meV more in the first or 8 meV in the second, and that gain is counted. One that runs out of steps may have up to 50 meV left. The size correction (after Kumagai and Oba) uses a static permittivity of 15.2 to 15.7 by axis.", "Only its likeliest places were calculated, so a lower one may have been missed. Only the nearest neighbours are listed, so longer bonds may be left out.", "The remaining notes are on the crystal's structure and ground state.", "The gap in r²SCAN+rVV10 is typically 20 to 30% too narrow, by our tests."], "caution": "Some of these results are doubtful; see the notes after them.", "structure": {"cell": {"a": 4.58, "b": 17.3, "c": 8.138}, "sites": [["Ba", "4a", 0, 0.0422, 0], ["Ba", "4a", 0, 0.2037, 0.3275], ["Mg", "4a", 0, 0.4072, 0.1411], ["As", "4a", 0, 0.168, 0.7135], ["As", "4a", 0, 0.4437, 0.8031]], "relaxed_in": "r²SCAN+rVV10", "starting_structure": "a calculated one from the Open Quantum Materials Database"}, "values": {"host_band_gap_eV": 1.46, "stable_charges": [2, 1, 0], "further_charges_may_be_stable": true, "transition_levels": [{"charges": "+2/+1", "above_valence_band_eV": 1.31, "below_conduction_band_eV": 0.15}, {"charges": "+1/0", "above_valence_band_eV": null, "below_conduction_band_eV": null}]}, "ground_state": {"method": "r²SCAN+rVV10", "program": "our DFT code", "energy_above_hull_meV_per_atom": 0, "magnetic_order": "none"}, "notes_on_the_results": {"notes": ["VASP then ran HSE06 on three of the defect's structures and on the perfect cell, with the atoms held. Those are the states that were stable in r²SCAN or might become so, and the hybrid hasn't tested any other charge. The valence-band top is the perfect cell's highest level, moved by r²SCAN's step from its k-point to the true top, and the gap of 1.5 eV is HSE06's by our DFT code.", "As the Fermi level rises through the gap, the defect's charge goes from +2 to +1, then 0. (+2/+1) lies 1.31 eV above the valence-band top and 0.15 eV below the conduction-band bottom. (+1/0) isn't settled: at a charge of 0, a further electron may well be held like the one before it, but this method can't show by how much. It isn't known whether the defect can turn negative.", "Counting from the valence-band top, the study from r²SCAN+rVV10's energies, in the same gap, has (+2/+1) at 1.25 eV; (+1/0) not settled.", "At a charge of +2, it has 4 As at 3.08 to 3.23 Å, 3 Ba at 3.33 to 3.46 Å and 1 Mg at 3.39 Å, and one Ba atom has moved 0.8 Å away from it. At a charge of +1, with one unpaired electron and 34% of the atoms' spin on one Ba, it has 4 As at 3.06 to 3.38 Å, 5 Ba at 3.33 to 3.64 Å and 1 Mg at 3.53 Å, and one Ba atom has moved 0.7 Å away from it.", "These further numbers aren't settled. By HSE06's own states, at +2, +1 and 0, (+1/0) lies 0.10 eV inside the conduction band. The energy of so spread an electron depends on the cell. At its one k-point, the perfect crystal's lowest empty level lies 0.38 eV above the conduction-band bottom, and the electron gains up to 0.08 eV by exchange with itself.", "Another form of this crystal is 2 meV per atom lower, so this one may be unstable to a distortion that this supercell can't hold."], "on_the_method": {"known_error": "This sort of defect wasn't checked systematically, but donors' levels deeper than 0.1 eV were 0.3 eV from measured ones on average, and anion vacancies' 0.5 eV."}}, "run_times": {"this_property": ["Our DFT code, r²SCAN single point, 2 runs (10 atoms): 12 s (36 k-points) and 25 s (144 k-points) on 4 vCPUs (AMD EPYC).", "Our DFT code, r²SCAN single point with band energies, 2 runs (10 atoms, 36 k-points): 18 s (bands at 17 k-points) and 36 s (bands at 62 k-points) on 4 vCPUs (AMD EPYC).", "Our DFT code, HSE06 single point with band energies (10 atoms, 48 k-points, bands at 2 k-points): 2.8 min on 16 vCPUs (AMD EPYC).", "Our DFT code, r²SCAN single point with band energies (10 atoms, 80 k-points, bands at 4 k-points): 18 s on 4 vCPUs (AMD EPYC).", "Our DFT code, r²SCAN DFPT Γ-point phonons, permittivity and Born charges with their ground state (10 atoms, 80 k-points, further k-points of its own for the field's response): 79 s on 16 vCPUs (AMD EPYC).", "pydefect, finite-size charge corrections, 8 runs: 2 s each on 4 vCPUs, summing to 16 s.", "Its runs, timed or not, include those on the perfect crystal, and the semilocal search for the defect's structures."]}}